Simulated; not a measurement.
{"formula": "Mg2Ni", "space_group": "I4/mmm", "property": "orbital make-up of the electronic states", "method": {"name": "r²SCAN, with Löwdin's projections of the states", "program": "our DFT code", "known_error": "In our tests on 61 crystals, our DFT code and VASP agreed within 0.05 eV on a centre and 1 point on a share nine times in ten, but another choice of orbitals often changes a share by 10 to 60% of itself, and typically moves a centre by 0.1 eV, or by 0.3 for an early metal's d and 0.7 for a metal's p."}, "notes": ["Our DFT code projects the states on free atoms' orbitals, made orthogonal by Löwdin's method, and our own script averages over energy, so counts and shares are approximate.", "A shell's centre is the mean energy of the middle 80% of its filled states, over all its element's atoms, and its marks are the means around their 10% and 90% points. Its count includes its share of the bonds, so a formally empty shell has one too.", "Energies are from the Fermi level, and states are counted down to −12 eV. A shell may have gaps between its marks, so its centre is a mean and needn't be a level. Weight in a distant band can pull a mark far out, and the centre too.", "Densities of states are of both spins, and are converged to about 5%, except beside narrow peaks and in dips. Those at the Fermi level are averaged over about 0.1 eV, so beside a steep edge they take in its tail."], "caution": "Some of these results are doubtful; see the notes after them.", "structure": {"cell": {"a": 3.062, "c": 10.544}, "sites": [["Mg", "4e", 0, 0, 0.3591], ["Ni", "2a", 0, 0, 0]], "relaxed_in": "r²SCAN", "starting_structure": "a calculated one from the Open Quantum Materials Database"}, "values": {"filled_shells": {"Ni 3d": {"electrons_per_atom": 9.1, "centre_eV": -1.86, "lower_mark_eV": -2.8, "upper_mark_eV": -1.1}}, "states_at_the_fermi_level_per_eV_per_atom": 0.4, "mean_states_per_eV_per_atom_in_ranges_from_the_fermi_level": {"−1.5 to 0 eV": 0.8, "−0.3 to 0 eV": 0.29, "0 to 0.3 eV": 0.52, "0 to 1.5 eV": 0.36}, "shares_at_the_fermi_level_percent": {"Ni 3d": 42, "the rest": 58}, "states_at_the_fermi_level_per_eV_per_atom_of_its_element": {"Ni 3d": 0.51}}, "ground_state": {"method": "r²SCAN", "program": "our DFT code", "energy_above_hull_meV_per_atom": 44, "magnetic_order": "ferromagnetic"}, "notes_on_the_results": {"notes": ["Within 1.5 eV of the Fermi level the density of states, per eV and atom and averaged over about 0.1 eV, is highest (2.39) at the lower end of that range. Within 1.5 eV of the Fermi level it is lowest (0.28) at +0.95 eV.", "The rest of the states lies in shells that aren't named, such as most elements' outer s, or in no orbital, as between the atoms. At the Fermi level it is so large that the named shells are a poor description. Most metals' empty p shells aren't projected on, so their neighbours' counts and shares take in part of that weight.", "The remaining notes are on the crystal's structure and ground state.", "The crystal lies 44 meV per atom above another structure of this formula, a measured one (COD 1008171) in space group P6_222.", "DFT often gives a metal weak moments that the real one lacks, so this one's may not be real."]}, "run_times": {"this_property": ["Our DFT code, r²SCAN single point with density of states (3 atoms, 12×12×12 k-mesh, 22×22×22 k-mesh for the density of states, spin-polarised): 18 s on 16 vCPUs (Intel Xeon)."]}}